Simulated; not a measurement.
{"formula": "CaCu3Co4O12", "space_group": "Im-3", "property": "magnetic ground state among collinear orders", "method": {"name": "r²SCAN", "program": "dft", "known_error": "On oxides and halides that come out as metals without a U in our tests, it told rightly whether a magnet has a net moment or is an antiferromagnet in 25 of 44, and gave moments to 32 of 38 that have no magnetic order. Its competing phases and elements may have used any of our builds. Put on one zero, their energies agreed within 0.13 meV per atom in nine of ten, but about one magnetic run in fifty ended in another state."}, "notes": ["The moments are spins alone, and a site's is that within a sphere whose radius is about 0.4 of its atom's shortest bond.", "r²SCAN binds monovalent Cu in oxides too weakly against divalent Cu and the metal, by about 0.1 eV for each Cu atom in our test against measurement. So it makes Cu₂O unstable against CuO and Cu, though the real one is stable.", "In our tests r²SCAN made most magnetic metals' net moments too large, a few by over half. A weak moment can be several times too large, and even a large one may not be real.", "Without a U, r²SCAN can turn an insulating oxide or halide with moments into a metal."], "caution": "Some of these results are doubtful; see the notes after them.", "structure": {"cell": {"a": 7.062}, "sites": [["Ca", "2a", 0, 0, 0], ["Cu", "6b", 0, 0.5, 0.5], ["Co", "8c", 0.25, 0.25, 0.25], ["O", "24g", 0, 0.1767, 0.3082]], "relaxed_in": "r²SCAN", "starting_structure": "a calculated one from the Materials Project"}, "values": {"magnetic_order": "ferromagnetic", "kind_of_order_is_decided_in_this_method": false, "net_moment_μB_per_formula_unit": 1.0, "magnetisation_T": 0.066, "site_moments_μB": {"Co": 0.16, "O": 0.03}, "spin_polarisation_at_fermi_level_percent": -97, "whole_band_gap_of_the_insulating_spin_eV": 0.43, "list_of_orders": [{"order": "no moments", "energy_meV_per_magnetic_atom": -71}, {"order": "parallel spins (1.2 μB on only half of the Co)", "energy_meV_per_magnetic_atom": -31}, {"order": "parallel spins (0.2 to 1.4 μB on Co)", "energy_meV_per_magnetic_atom": -3.6}, {"order": "parallel spins (1.4 μB on Co)", "energy_meV_per_magnetic_atom": 0}]}, "measured": ["Measurements find no magnetic order (a paramagnetic metal; quoted by Cheng et al., Physical Review B, 2011)."], "ground_state": {"method": "r²SCAN", "program": "dft", "energy_above_hull_meV_per_atom": 12}, "notes_on_the_results": {"notes": ["By their coarse meshes of k-points, the list's energies can be several meV off.", "The polarisation is averaged over about 0.1 eV, and is negative since it favours the minority spin.", "The magnetic order is undecided, since a rougher run with opposed spins, which are slight within the atomic spheres, ended near or below parallel spins and wasn't followed up. The values are for the lowest of the other states.", "This is the lowest state, but for one that is told of below, found from 15 collinear starts. The list's distances and energies, per Co, are from rougher runs with fewer k-points, on the structure relaxed from parallel spins. With the two compared states relaxed and with the full k-points, the best other state lies 7.9 meV per Co higher. One rougher run, whose opposed spins are slight within the atomic spheres, ended 77 meV per Co below parallel spins, and isn't counted among the other states. So parallel spins may lead by less or not at all.", "The Co ions lie on a symmetry axis and, by a rough count from the net moment, may have their d level partly filled, and no run started from a Jahn–Teller distortion that alternates from ion to ion. So r²SCAN could have missed a gap that needs such a distortion, or an order of the orbitals or charges.", "It is a half-metal, with its gap in the majority spin."]}}